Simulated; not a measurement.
{"material": "amorphous Sb₂₃Si₆Se₆₃.₉S₇.₁", "family": "chalcogenide glasses", "design": {"Ge": 0, "As": 0, "Sb": 23, "Si": 6, "Ga": 0, "chalcogens": {"Se": 90, "S": 10}}, "nominal_atomic_percent": {"Sb": 23, "Si": 6, "Se": 63.9, "S": 7.1}, "method": "Two learned potentials were used, both NEPs fitted to r²SCAN-D3. The second is the first, fitted further with 1,739 structures of Sb with S, Se or Te. The first cooled 16 melts of about 400 atoms from 1400 K at 0.5 K/ps in LAMMPS. The second cooled 16 melts of about 400 atoms from 1400 K at 0.5 K/ps in LAMMPS. The melts were cooled under 0.1 GPa, which was then released. The density and the number density are the first potential's, at 300 K, over the 16 of its glasses that stayed amorphous. The neighbours are the second's, at 300 K, over the 16 of its own that stayed amorphous, and its density is given apart, as that hasn't been compared with measurements. The mean coordination counts an atom's neighbours, which lie within 1.18 times the sum of the covalent radii. The neighbours are counted in the same way. The rest are means over small cells of about 79 atoms, which the second potential quenched faster, at its own density. r²SCAN-D3 in the DFT code relaxed the atoms without spin, with the volume held, and HSE06 was run on the result. A gap lies between a cell's highest filled and lowest empty levels at Γ. The gap without tail states leaves about four orbitals per hundred atoms out of each band. The formation energy is from the elements' crystals, with no correction. The quench is many orders of magnitude faster than any real melt's, and the glass has no hydrogen or pores, so a deposited film may be denser or lighter. This composition may crystallise or unmix when it is really melted. The potentials' structures are approximate, which can leave the gaps a little too narrow, and the second's haven't been compared with measurements. No glass with Sb and without Ge was compared with measurements. In such selenides the first potential has given Sb four Se at 2.72 Å, where measured Ge–Ga–Sb–Se glasses have three at 2.58 Å, so its network, and with it the density, may be an artefact.", "check_against_measurements": {"summary": "This method's density was compared with 44 bulk chalcogenide glasses. It was 5% low on average and 12% low at worst, and a change between any two was off by 4.4% (root mean square). Between like glasses of one series it did no better than keeping the volume of an atom constant. The error follows the composition, for a reason that is unchecked. Ge–As–Se glasses with at most 25% Ge and at least 60% Se were 6 to 10% too light and GeS₂ 12%, while selenides with 33 to 40% Ge were within 2%, glasses with Ga within about 3%, and tellurides 0 to 5% too light. The number density is the same quantity over the known mean mass, so it has the same errors. No deposited film was compared, and nor was any gap, formation energy or coordination number.", "properties": {"density": {"bar": "met", "least_change_taken_as_resolved": "13%"}, "number density": {"bar": "met", "least_change_taken_as_resolved": "13%"}}}, "density_g_per_cm3": {"mean": 4.562, "standard_error": 0.01}, "atoms_per_nm3": {"mean": 33.329, "standard_error": 0.072}, "mean_coordination": {"mean": 2.411, "standard_error": 0.004}, "formation_energy_ev_per_atom": {"mean": -0.17, "standard_error": 0.004}, "r2scan_gap_ev": null, "r2scan_gap_without_tail_states_ev": {"mean": 1.718, "standard_error": 0.039}, "hse06_gap_ev": null, "hse06_gap_without_tail_states_ev": {"mean": 2.214, "standard_error": 0.044}, "each_glass_density_g_per_cm3": [4.618, 4.549, 4.521, 4.594, 4.56, 4.555, 4.547, 4.6, 4.626, 4.463, 4.551, 4.562, 4.582, 4.564, 4.584, 4.516], "neighbours": {"Sb": {"Sb": {"number": 0.001, "distance_angstrom": 3.191}, "S": {"number": 0.238, "distance_angstrom": 2.503}, "Se": {"number": 2.907, "distance_angstrom": 2.664}}, "Si": {"S": {"number": 1.206, "distance_angstrom": 2.14}, "Se": {"number": 2.794, "distance_angstrom": 2.285}}, "S": {"Sb": {"number": 0.773, "distance_angstrom": 2.503}, "Si": {"number": 1.02, "distance_angstrom": 2.14}, "S": {"number": 0.009, "distance_angstrom": 2.087}, "Se": {"number": 0.207, "distance_angstrom": 2.213}}, "Se": {"Sb": {"number": 1.046, "distance_angstrom": 2.664}, "Si": {"number": 0.262, "distance_angstrom": 2.285}, "S": {"number": 0.023, "distance_angstrom": 2.213}, "Se": {"number": 0.71, "distance_angstrom": 2.361}}}, "small_cells": {"asked": 6, "relaxed": 6, "with_hse06": 6, "whose_relaxation_ended_early": 0, "with_crystalline_order": 0}, "second_potentials_density_g_per_cm3": {"mean": 4.45, "standard_error": 0.005}, "notes_on_the_results": {"why_null": "Values of r2scan_gap_ev and hse06_gap_ev that aren't known to be sound are left out."}, "run_times": ["the first learned potential's quench at 0.5 K/ps in LAMMPS, 4 melts to a run, 4 runs (399 to 401 atoms): 5,078 to 8,883 s each on 4 vCPUs (AMD EPYC, Intel Xeon).", "the second learned potential's quench at 0.5 K/ps in LAMMPS, 16 melts to a run: 7,215 s on 16 vCPUs (AMD EPYC).", "the second learned potential's quench of small cells in LAMMPS, 6 cells to a run: 120 s on 8 vCPUs (AMD EPYC).", "r²SCAN-D3 relaxation of the atoms in the DFT code, 6 cells to a run: 790 s on 16 vCPUs (Intel Xeon).", "HSE06 single point, 6 cells to a run: 418 s on 16 vCPUs (Intel Xeon).", "r²SCAN-D3 single point, 6 cells to a run: 90 s on 16 vCPUs (Intel Xeon)."]}